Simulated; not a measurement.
{"formula": "Ba2Si3O8", "space_group": "P2_1", "property": "point defect", "of": {"defect": "Cl on O's site", "site": ["O", "2a", 0.4986, 0.3592, 0.7136]}, "method": {"name": "r²SCAN supercell at one k-point, searched from several starting structures in PBEsol, corrected for its size, and set against HSE06's band edges, with the energies of the states that are stable or nearly so from a larger supercell of 208 atoms", "program": "VASP 6.6.1, with our DFT code for the band edges and the permittivity, and pydefect 0.10.1 for the correction", "known_error": "Twenty donors' levels were 0.15 eV from measured ones on average, but the seven deeper than 0.1 eV were 0.4 off and the worst 1.4; formation energies were 0.5 eV off for Schottky and Frenkel pairs, nearly all in halides, and a like calculation of neutral oxygen vacancies was 0.8 eV off; those tests had no larger supercell."}, "notes": ["Cl₂ and O₂ are taken as no richer than at 1000 K and 1 bar, and all else is at 0 K.", "The remaining notes are on the crystal's structure and ground state.", "The gap in r²SCAN is typically 20 to 30% too narrow, by our tests."], "caution": "Some of these results are doubtful; see the notes after them.", "values": {"host_band_gap_eV": 6.28, "stable_charges": [1, -1], "transition_levels": [{"charges": "+1/-1", "above_valence_band_eV": 3.57, "below_conduction_band_eV": 2.71}], "formation_energy_with_fermi_level_at_valence_band_top_eV": {"+1": 0.17, "0": 4.65, "-1": 7.32}, "formation_energy_with_fermi_level_in_mid_gap_eV": 3.31, "growth_for_these_energies": {"favours_the_defect": "most", "chemical_potentials_from_elements_at_0_K_eV": {"Cl": -3.24, "O": -4.59}, "in_equilibrium_with": ["elemental Si", "solid BaSi₂O₅ from the Materials Project", "solid Ba₂SiO₃Cl₂ (structure by analogy)"]}}, "structure": {"cell": {"a": 12.47, "b": 4.693, "c": 13.992, "beta": 93.49}, "sites": [["Ba", "2a", 0.0819, 0, 0.1107], ["Ba", "2a", 0.083, 0.9547, 0.6112], ["Ba", "2a", 0.356, 0.4678, 0.5308], ["Ba", "2a", 0.3568, 0.4554, 0.0329], ["Si", "2a", 0.1498, 0.0221, 0.3886], ["Si", "2a", 0.1506, 0.9311, 0.8884], ["Si", "2a", 0.2236, 0.4323, 0.7752], ["Si", "2a", 0.224, 0.5289, 0.2758], ["Si", "2a", 0.4715, 0.5256, 0.812], ["Si", "2a", 0.475, 0.5268, 0.3123], ["O", "2a", 0.0293, 0.9531, 0.4153], ["O", "2a", 0.0309, 0.0097, 0.9152], ["O", "2a", 0.1409, 0.6031, 0.8424], ["O", "2a", 0.1469, 0.356, 0.3475], ["O", "2a", 0.184, 0.8576, 0.2898], ["O", "2a", 0.1898, 0.1003, 0.7923], ["O", "2a", 0.213, 0.4494, 0.1659], ["O", "2a", 0.2135, 0.499, 0.6644], ["O", "2a", 0.2352, 0.9539, 0.9787], ["O", "2a", 0.2347, 0.9815, 0.4778], ["O", "2a", 0.3428, 0.49, 0.8272], ["O", "2a", 0.3457, 0.4971, 0.3253], ["O", "2a", 0.4649, 0.9468, 0.5886], ["O", "2a", 0.4657, 0.9443, 0.0901], ["O", "2a", 0.4962, 0.8587, 0.7855], ["O", "2a", 0.4986, 0.3592, 0.7136]], "relaxed_in": "r²SCAN", "starting_structure": "a calculated one from the Materials Project"}, "ground_state": {"method": "r²SCAN", "program": "our DFT code", "energy_above_hull_meV_per_atom": 0, "magnetic_order": "none"}, "notes_on_the_results": {"notes": ["Charges from +1 to −1 were calculated, in a supercell of 104 atoms whose images lie 9.4 Å apart. There, at one mean-value k-point, away from Γ, VASP relaxed 29 defect structures with PBEsol, and then, with r²SCAN, the best at each charge that the defect held. A relaxation stops, often at its first step in the second functional, once it is predicted to gain under 4 meV more in the first or 8 meV in the second, and that gain is counted. One that runs out of steps may have up to 50 meV left. The size correction (after Kumagai and Oba) uses a static permittivity of 6.8 to 10.0 by axis. Each of three sites of O had its own search through the charges. The numbers here are for the site O16, on which the defect costs least in r²SCAN, to within 0.05 eV, at a charge of −1. Of the 16 sites that O has, only three were calculated.", "Aligned by the mean electrostatic potential, HSE06's valence-band top lies 0.80 eV below r²SCAN's, and its conduction-band bottom 0.31 eV above r²SCAN's, whose gap is 5.17 eV with the supercell's settings. Unless it is said below, a deep level stays put while those edges move, so its depth changes by that edge's shift.", "With r²SCAN, VASP also relaxed the states that are stable or nearly so in a larger supercell, of 208 atoms whose images lie 15.6 Å apart, and corrected them likewise. That changed their energies by 0.00 eV at +1, +0.01 eV at 0 and +0.01 eV at −1. The results include those changes, while the structures and any other state's energy are the first cell's. Counting from the valence-band top, the first cell alone gave (+1/−1) at 3.57 eV.", "The level (+1/−1) takes more than one electron at once (negative U), and there the charge 0 lies 0.91 eV higher.", "At a charge of +1, it has 2 Si at 2.17 to 2.22 Å, where O had 2 Si at 1.64 Å, and lies 0.7 Å off the site. At a charge of −1, it has 4 Si at 2.70 to 3.22 Å, 8 O at 2.83 to 3.12 Å and 3 Ba at 3.04 to 3.12 Å, where O had 2 Si at 1.64 Å, 3 O at 2.55 to 2.66 Å and 1 Ba at 3.07 Å, and lies 2.1 Å off the site.", "The levels on the other sites are only for information, and are from r²SCAN's energies in the first supercell, counted from HSE06's valence-band top. On O9 it costs 2.18 eV less in mid-gap, and has (+1/−1) at 4.76 eV. On O4 it costs 0.04 eV less in mid-gap, and has (+1/−1) at 3.70 eV.", "At a charge of −1 it has moved so far that it is really an interstitial beside a vacancy. Only the nearest neighbours are listed, so longer bonds may be left out. An element's sites are numbered in the order in which the structure lists them. HSE06 often makes so wide a gap too narrow, by a few tenths of an eV or, in the widest, by over 2 eV, so levels may lie further from one edge or both than is given, and one just inside the true gap may be missed. The edges' error also passes into the formation energies of charged states, and of those with a shallow or localised carrier."]}, "run_times": {"this_property": ["Our DFT code, r²SCAN single point (52 atoms, 12 k-points): 16 s on 16 vCPUs (AMD EPYC).", "Our DFT code, HSE06 single point with band energies (52 atoms, 6 k-points, bands at 6 k-points): 6.8 min on 32 vCPUs (AMD EPYC).", "Our DFT code, r²SCAN single point with band energies (52 atoms, 30 k-points, bands at 4 k-points): 24 s on 16 vCPUs (AMD EPYC).", "Our DFT code, r²SCAN DFPT Γ-point phonons, permittivity and Born charges with their ground state (52 atoms, 12 k-points, further k-points of its own for the field's response): 7.2 min on 16 vCPUs (AMD EPYC).", "pydefect, finite-size charge corrections, 28 runs: 2 to 5 s each on 4 vCPUs, summing to 75 s.", "Its runs, timed or not, include those on the perfect crystal, and any on an element, but not those behind its hull of competing phases."]}}